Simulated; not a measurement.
{"reaction": "[Pt(OH)₃(H₂O)₃]⁺ + 2 e⁻ ⇌ [Pt(OH)₃(H₂O)]⁻ + 2 H₂O", "what": "Reduction of Pt(IV) with only water's ligands, at a net charge of +1, to Pt(II), with no proton", "about": "An equilibrium in water at 25 °C and infinite dilution, of the sort that decides what wet etches, cleans and polishes dissolve and keep in solution. A complex here has one central atom, and is given in its lowest form found, with whatever number of bound waters that has. Ions and ligands are crossed to fill series, so many of these species would really precipitate, polymerise or react further, or form too slowly to be seen, and none of that is considered.", "series": ["Reduction of M(IV) with only water's ligands, at a net charge of +1, to M(II), with no proton", "Reduction of Pt(IV) with only water's ligands, at a net charge of q, to Pt(II), with no proton"], "method": {"solvent": "There are two models of the water, both inside a continuum. The fuller one gives each solute 12 explicit outer waters, beyond any that are bound to its centre. The other has no outer waters. The continuum has no hydrogen bonds, and hydrates small or highly charged ions too weakly, so without outer waters a reaction that neutralises charge is often too favourable by many powers of ten.", "structures": "The learned potential OrbMol-v2, with a cheap continuum and corrections from DFT, searched the number of bound waters, the donors, the protons' places, the shape and the conformation. The lowest forms were then relaxed in B3LYP-D4 by PySCF, in C-PCM water with SMD's radii, with def2-SVP on H to F, def2-TZVP on heavier atoms (less the main groups' f functions), and diffuse functions on N, chalcogens and halogens. They were ranked by their free energy in ωB97M-V, the main method, less 8 kJ/mol for each bound water, which is our estimate of its gain from outer waters. The lowest was given outer waters, as were any close second and any likely form with one or two more bound waters, which may last only among outer ones. The lowest of those was then taken, by that method and the potential's vibrations, or by DFT's own where those were in doubt. It's used in every method. The model with no outer waters uses the form from which that cluster was begun, which needn't be its own lowest. Except under its clusters, a species is described below as it is with no outer waters.", "outer_waters": "The learned potential searched about 250 arrangements of the outer waters on that form, and B3LYP-D4 relaxed the whole of the likeliest cluster in which the solute keeps its protons and ligands. Its vibrations are from one-sided differences of DFT's forces, less the potential's estimate of their anharmonic error. A solute X has the chemical potential of X(H₂O)₁₂, less that of (H₂O)₁₂ at a twelfth of the liquid's concentration. One minimum so stands for the liquid's many arrangements. Bound waters may come off as it relaxes, which leaves more than 12 outer ones, and those further ones are subtracted at water's own chemical potential. The solute's conformation isn't searched again among the waters, so it may keep an inner hydrogen bond that they would really open. A free ligand, or an ion with only water's ligands, usually has the mean of two or three independent searches. Any CCSD(T) value with outer waters is ωB97M-V's, plus what CCSD(T) changes in the reaction without them, in which each proton is for this counted as H₃O⁺ less H₂O. There is none if a species has another form among the waters.", "free_energies": "All methods share the terms for nuclear motion: a rigid rotor with B3LYP-D4's unscaled harmonic vibrations, from differences of its forces, with Grimme's free-rotor entropy for modes under about 100 cm⁻¹. Small imaginary wavenumbers, which waters' nearly free turns often give, count as real. The terms include the spin's multiplicity and the symmetry number, which for a complex and its clusters is that of its donors on the nearest ideal polyhedron, halved if it's chiral and its ligand isn't. A linear complex has the whole molecule's, if that is larger. Other forms, conformers and orbital degeneracy aren't counted. Solutes are at 1 mol/L, and water is the pure liquid.", "stand_ins": "So it searched again, with a closed-shell element standing in for the centre, for the forms and outer waters of [Pt(OH)₃(H₂O)]⁻. DFT relaxed both results with the real element, and the second was taken if it was clearly lower or a new form.", "energies": "Final energies are single points by PySCF, in the def2-TZVPD basis with density fitting, in SMD's continuum of water at 25 °C, with SMD18's radii for Br and I and at least 2 Å for each metal. Elements past Kr have def2's scalar-relativistic core potentials, and there is no other relativity, no spin–orbit coupling and no counterpoise correction. The second continuum is C-PCM, with 1.2 times the van der Waals radii (1.32 Å for H, and at least 2.4 Å for metals) and no surface tensions. The values in a vacuum are on the same structures. There most ions with two or more negative charges don't bind their last electrons, which only the basis holds in. CCSD(T) is a composite estimate of its basis limit in a vacuum, with ωB97M-V's solvation energy added: Hartree–Fock in quadruple zeta, MP2's correlation extrapolated from triple and quadruple zeta (both by PySCF), and Psi4's DLPNO-CCSD(T) less its local MP2 in triple zeta, with its normal cut-offs, but for a tight one on pairs and looser ones on triples. The bases are jun-cc-pV(n+d)Z for H, B to F and Al to Cl, cc-pwCVnZ for the d block, and aug-cc-pwCVnZ less its highest diffuse shell for the heavier p block, with core potentials from Cu on. The d block's outer cores and the heavier p block's d shells are correlated, and other cores are frozen. On 14 small reactions of ours, the local approximation was 0.014 eV (0.6% of their mean size) from canonical CCSD(T) on average, and at most 0.04 eV (3%), and bound every complex a little too weakly.", "water": "With outer waters, a water molecule's chemical potential is the step from (H₂O)₁₂ to (H₂O)₁₃, by the means of about 16 searches of each. Without them, it's that of one molecule in the continuum, at 55.34 mol/L.", "protons": "With outer waters, the proton's chemical potential is calculated, as the step from (H₂O)₁₂ to H⁺(H₂O)₁₂. Without them it isn't calculated: its hydration free energy is −1112.5 kJ/mol, which Tissandier and colleagues derived from measurements (as given by Kelly, Cramer and Truhlar, J. Phys. Chem. B 111, 408).", "electrons": "The electron is at the standard hydrogen electrode, with H₂ gas at 1 bar calculated in the same method.", "properties": "Charges, spins and Wiberg's bond orders are of ωB97M-V's orbitals in SMD, in intrinsic atomic orbitals that are built on the free atoms' Hartree–Fock orbitals. The frontier levels are that calculation's too, where the lowest empty one is often a diffuse state, and the dipole is about the centre of mass.", "tests": "Of 464 species that were searched again with twice the starts, 13 came out over 14 kJ/mol lower with outer waters, which is 2.5 powers of ten in a constant, and 13 as much higher. The largest fall was 25 kJ/mol. Of 925 searches of outer waters on ions that had several, 1 ended over 25 kJ/mol above their middle one, or the lower of two. Such a stray is left out, but wouldn't be noticed in a complex with a ligand, which nearly always has only one. In 189 reactions with no outer waters, ωB97M-V/def2-QZVPPD was 2.9 kJ/mol from the main method on average (4.2% of their free energies' mean size). In 189 reactions with no outer waters, ωB97M-V by Psi4 was 0.9 kJ/mol from the main method on average (1.3% of their free energies' mean size).", "runs": "The runs below include those on rival forms, whose warnings needn't apply to the forms that are used."}, "results": [{"model": "with 12 outer waters", "equation": "[Pt(OH)₃(H₂O)₃]⁺ + 2 e⁻ ⇌ [Pt(OH)₃(H₂O)]⁻ + 2 H₂O", "known_error": "Against 76 potentials that were measured, or follow from measured constants, ωB97M-V's values with 12 outer waters were 0.20 V off on average (34% of their mean size), with a mean error of +0.12. The other methods' average misses were: PBE0-D3(BJ) 0.19, r²SCAN-D4 0.31, CCSD(T) 0.08 (on 12). Between like-charged cases that differ only in the ion or the ligand, the 104 changes were off by 35% of their measured mean size, and 96% of the 83 of 0.2 V or more had the right sign. Within one oxidation state, the 46 changes were off by 14% of their measured mean size, and 100% of the 35 of 0.2 V or more had the right sign. The check of ωB97M-V, whose marks were 0.3 V, 50% and 85%, was passed. For the 47 with only water's ligands, the mean error was +0.14, with a standard deviation of 0.27. Too few have this case's charges or this ion to give an error for those.", "scatter": "Independent searches of one solute's outer waters scatter by about 6 kJ/mol, which here is a standard deviation of about 0.02 in the value.", "standard potential against the hydrogen electrode, in V": {"ωB97M-V": 0.55, "PBE0-D3(BJ)": 0.6, "r²SCAN-D4": 0.38, "CCSD(T)": 0.51}, "agreement": "The 4 methods agree in sign, and span 0.22, or 40% of ωB97M-V's value. They share the structures and the model of the water, whose errors aren't in that spread."}, {"model": "with no outer waters", "equation": "[Pt(OH)₃(H₂O)₃]⁺ + 2 e⁻ ⇌ [Pt(OH)₃(H₂O)]⁻ + 2 H₂O", "known_error": "Against 76 potentials that were measured, or follow from measured constants, ωB97M-V's values with no outer waters were 0.47 V off on average (83% of their mean size), with a mean error of +0.43. The other methods' average misses were: PBE0-D3(BJ) 0.36, r²SCAN-D4 0.27, LC-ωPBE-D3(BJ) 0.44, CCSD(T) 0.29 (on 12). Between like-charged cases that differ only in the ion or the ligand, the 104 changes were off by 29% of their measured mean size, and 99% of the 83 of 0.2 V or more had the right sign. Within one oxidation state, the 46 changes were off by 18% of their measured mean size, and 100% of the 35 of 0.2 V or more had the right sign. The check of ωB97M-V, whose marks were 0.3 V, 50% and 85%, was missed. For the 47 with only water's ligands, the mean error was +0.43, with a standard deviation of 0.37. Too few have this case's charges or this ion to give an error for those.", "standard potential against the hydrogen electrode, in V": {"ωB97M-V": 0.82, "PBE0-D3(BJ)": 0.63, "r²SCAN-D4": 0.44, "LC-ωPBE-D3(BJ)": 0.64, "CCSD(T)": 0.68}, "agreement": "The 5 methods agree in sign, and span 0.38, or 46% of ωB97M-V's value. They share the structures and the model of the water, whose errors aren't in that spread.", "in_another_continuum": {"ωB97M-V in C-PCM": 0.83}}], "free_energy's_parts_kJ_per_mol, with H₂ as the reductant": {"ωB97M-V energy in a vacuum": 2235.8, "ωB97M-V SMD solvation": -51.6, "the protons' cited hydration": -2225.1, "B3LYP-D4 nuclear motion, with spin and symmetry": -116.8, "total with no outer waters": -157.5, "ωB97M-V change to the model with outer waters": 50.7, "total with 12 outer waters": -106.8}, "species": [{"species": "[Pt(OH)₃(H₂O)₃]⁺", "spin": "singlet", "spins_tried": ["singlet"], "coordination_number": 6, "shape": "octahedral", "opposite_each_other": ["H₂O and OH", "H₂O and OH", "H₂O and OH"], "bonds_to_the_centre": [{"donor": "OH", "B3LYP-D4_lengths_Å": [1.953, 1.954, 1.954], "ωB97M-V_bond_orders": [0.62, 0.62, 0.62]}, {"donor": "H₂O", "B3LYP-D4_lengths_Å": [2.106, 2.107, 2.108], "ωB97M-V_bond_orders": [0.27, 0.27, 0.27]}], "ωB97M-V_charges_e": {"Pt": 1.74, "OH, on average": -0.46, "H₂O, on average": 0.21}, "most_positive_proton": {"on": "O", "ωB97M-V_charge_e": 0.453, "B3LYP-D4_bond_length_Å": 0.976}, "ωB97M-V_levels_eV": {"highest filled": -10.622, "lowest empty": -0.061}, "ωB97M-V_dipole_D": 7.18, "ωB97M-V_SMD_solvation_energy_kJ_per_mol": -363.9, "CCSD_T1_diagnostic": 0.0172, "B3LYP-D4_zero_point_energy_kJ_per_mol": 310.9, "symmetry_number": 3, "searched": {"relaxations by the learned potential": 264, "constitutions ranked by DFT": 5, "forms that DFT began to relax": 5}, "B3LYP-D4_harmonic_wavenumbers_cm⁻¹": "71 116 147 160 161 174 202 207 211 228 232 238 246 257 304 419 420 424 618 620 622 667 674 682 803 812 832 1036 1046 1062 1588 1594 1595 3681 3682 3685 3734 3734 3735 3750 3751 3755", "B3LYP-D4_atoms_Å": "Pt 0.000 0.000 0.000; O 1.617 0.987 0.476; O -1.789 -1.014 -0.468; O 0.791 -1.762 0.842; O -0.827 0.482 1.876; O -0.796 1.607 -0.775; O 0.764 -0.513 -1.724; H 1.027 -2.415 0.157; H -1.756 -1.356 -1.381; H -0.117 2.298 -0.691; H 0.518 0.198 -2.342; H -0.144 0.755 2.518; H 2.227 0.864 -0.272; H -1.930 -1.792 0.103; H -1.426 1.247 1.789; H 1.620 -1.571 1.321", "its_clusters_with_outer_waters": [{"hydrogen_bonds_given_to_the_outer_waters": 7, "hydrogen_bonds_taken_from_them": 4, "ωB97M-V_charge_on_them_e": 0.37, "B3LYP-D4_bonds_to_the_centre_Å": {"OH": [1.969, 1.985, 1.989], "H₂O": [2.06, 2.061, 2.076]}, "ωB97M-V_chemical_potential_less_that_with_no_outer_waters_kJ_per_mol": -55.6}, {"hydrogen_bonds_given_to_the_outer_waters": 8, "hydrogen_bonds_taken_from_them": 6, "ωB97M-V_charge_on_them_e": 0.32, "B3LYP-D4_bonds_to_the_centre_Å": {"OH": [1.982, 1.986, 1.987], "H₂O": [2.054, 2.062, 2.07]}, "ωB97M-V_chemical_potential_less_that_with_no_outer_waters_kJ_per_mol": -57.9}, {"hydrogen_bonds_given_to_the_outer_waters": 9, "hydrogen_bonds_taken_from_them": 5, "ωB97M-V_charge_on_them_e": 0.37, "B3LYP-D4_bonds_to_the_centre_Å": {"OH": [1.983, 1.984, 1.989], "H₂O": [2.059, 2.063, 2.071]}, "ωB97M-V_chemical_potential_less_that_with_no_outer_waters_kJ_per_mol": -55.0}], "the_first_cluster's_B3LYP-D4_atoms_Å": "Pt 0.000 0.000 0.000; O 1.288 1.489 -0.023; O -1.469 -1.466 -0.031; O 1.236 -1.324 0.980; O -0.615 0.563 1.885; O -1.293 1.211 -0.895; O 0.616 -0.601 -1.793; H 1.658 -2.038 0.400; H -1.158 -2.248 -0.559; H -0.793 2.008 -1.142; H 0.215 0.012 -2.432; H 0.108 1.044 2.420; H 2.212 1.163 -0.064; H -1.750 -1.787 0.893; H -1.414 1.154 1.821; H 1.979 -0.869 1.506; O 3.241 -1.096 -2.006; H 3.545 -1.088 -2.926; H 2.279 -0.834 -2.026; O 0.530 4.021 0.296; H 0.836 3.088 0.137; H 0.969 4.555 -0.382; O 1.364 4.317 2.860; H 2.266 4.672 2.874; H 1.101 4.310 1.903; O -4.116 -0.152 2.582; H -4.976 -0.356 2.184; H -3.751 0.588 2.045; O 0.660 1.233 5.980; H 1.098 0.441 6.330; H -0.286 1.070 6.121; O -2.362 -2.205 2.281; H -3.012 -1.472 2.452; H -1.696 -2.124 2.981; O 3.090 -0.115 2.332; H 2.535 0.606 2.716; H 3.562 0.284 1.569; O 4.009 0.717 -0.138; H 3.882 0.070 -0.877; H 4.594 1.410 -0.476; O -2.829 1.861 1.191; H -2.947 2.815 1.317; H -2.404 1.738 0.298; O 1.233 1.650 3.326; H 1.032 1.509 4.284; H 1.323 2.631 3.197; O 2.301 -3.219 -0.493; H 1.490 -3.469 -0.985; H 2.793 -2.641 -1.119; O -0.223 -3.155 -1.727; H -0.659 -3.568 -2.487; H 0.090 -2.264 -2.028"}, {"species": "[Pt(OH)₃(H₂O)]⁻", "spin": "singlet", "spins_tried": ["singlet"], "coordination_number": 4, "shape": "square planar", "opposite_each_other": ["H₂O and OH", "OH and OH"], "bonds_to_the_centre": [{"donor": "OH", "B3LYP-D4_lengths_Å": [1.993, 2.039, 2.039], "ωB97M-V_bond_orders": [0.53, 0.43, 0.43]}, {"donor": "H₂O", "B3LYP-D4_lengths_Å": [2.12], "ωB97M-V_bond_orders": [0.26]}], "ωB97M-V_charges_e": {"Pt": 0.81, "OH, on average": -0.66, "H₂O": 0.17}, "most_positive_proton": {"on": "O", "ωB97M-V_charge_e": 0.442, "B3LYP-D4_bond_length_Å": 0.973}, "ωB97M-V_levels_eV": {"highest filled": -8.233, "lowest empty": 0.882}, "ωB97M-V_dipole_D": 8.0, "ωB97M-V_SMD_solvation_energy_kJ_per_mol": -353.9, "CCSD_T1_diagnostic": 0.0187, "B3LYP-D4_zero_point_energy_kJ_per_mol": 166.3, "symmetry_number": 2, "searched": {"relaxations by the learned potential": 523, "constitutions ranked by DFT": 8, "forms that DFT began to relax": 14}, "B3LYP-D4_harmonic_wavenumbers_cm⁻¹": "22i 132 158 176 184 201 204 214 237 391 480 520 554 590 708 834 863 928 1581 3707 3767 3779 3783 3787", "B3LYP-D4_atoms_Å": "Pt 0.000 0.000 0.000; O -0.555 -1.275 -1.492; O 0.779 1.293 -1.301; O 0.484 1.254 1.534; O -0.852 -1.333 1.411; H -0.203 -1.630 2.071; H 0.657 0.897 -2.178; H 0.945 2.015 1.152; H 0.222 -1.813 -1.705; H -1.145 -2.142 0.954", "its_clusters_with_outer_waters": [{"hydrogen_bonds_given_to_the_outer_waters": 5, "hydrogen_bonds_taken_from_them": 6, "ωB97M-V_charge_on_them_e": -0.36, "B3LYP-D4_bonds_to_the_centre_Å": {"OH": [2.011, 2.046, 2.048], "H₂O": [2.097]}, "ωB97M-V_chemical_potential_less_that_with_no_outer_waters_kJ_per_mol": -38.5}, {"hydrogen_bonds_given_to_the_outer_waters": 5, "hydrogen_bonds_taken_from_them": 6, "ωB97M-V_charge_on_them_e": -0.34, "B3LYP-D4_bonds_to_the_centre_Å": {"OH": [2.013, 2.037, 2.054], "H₂O": [2.095]}, "ωB97M-V_chemical_potential_less_that_with_no_outer_waters_kJ_per_mol": -36.3}, {"hydrogen_bonds_given_to_the_outer_waters": 5, "hydrogen_bonds_taken_from_them": 6, "ωB97M-V_charge_on_them_e": -0.39, "B3LYP-D4_bonds_to_the_centre_Å": {"OH": [2.017, 2.043, 2.044], "H₂O": [2.09]}, "ωB97M-V_chemical_potential_less_that_with_no_outer_waters_kJ_per_mol": -38.0}], "the_first_cluster's_B3LYP-D4_atoms_Å": "Pt 0.000 0.000 0.000; O -0.881 -1.082 -1.497; O 0.734 1.393 -1.252; O 0.779 1.045 1.579; O -0.772 -1.406 1.351; H -0.186 -1.436 2.156; H 0.553 1.136 -2.177; H 1.578 1.508 1.268; H -0.537 -0.796 -2.362; H -0.768 -2.300 0.918; O 2.962 2.319 -0.054; H 2.734 3.268 0.040; H 2.227 1.959 -0.616; O -3.484 1.306 0.986; H -3.413 0.834 0.119; H -4.248 1.894 0.888; O -1.266 2.749 1.846; H -0.490 2.117 1.804; H -2.042 2.220 1.544; O -1.610 3.651 4.405; H -1.489 3.298 3.488; H -1.596 2.867 4.973; O -0.905 -3.460 -0.384; H -0.080 -3.948 -0.531; H -0.851 -2.655 -0.981; O -2.379 4.129 -2.378; H -2.084 4.822 -2.987; H -1.636 4.021 -1.726; O -2.634 1.642 -3.565; H -2.955 1.073 -2.827; H -2.545 2.542 -3.167; O 0.876 -0.848 3.383; H 0.988 -0.055 2.770; H 1.733 -1.301 3.380; O -0.168 0.524 -3.807; H 0.195 0.629 -4.699; H -1.055 0.971 -3.814; O -0.380 3.707 -0.600; H 0.023 2.833 -0.896; H -0.772 3.486 0.279; O 1.931 4.965 0.151; H 1.063 4.597 -0.157; H 2.219 5.557 -0.560; O -3.273 -0.019 -1.423; H -2.377 -0.492 -1.450; H -3.943 -0.704 -1.562"}], "run_times": ["a search by a learned potential (OrbMol-v2, with a cheap continuum), with single points by B3LYP-D4 in C-PCM water in PySCF, 3 runs (3 to 16 atoms): 18 to 106 s each on 8 vCPUs (AMD EPYC).", "relaxation of the likeliest forms by B3LYP-D4 in C-PCM water, in PySCF (16 atoms): 371 s on 8 vCPUs (AMD EPYC).", "a search by a learned potential (OrbMol-v2, with a cheap continuum), with single points and forces by B3LYP-D4 in C-PCM water in PySCF, 2 runs (10 to 16 atoms): 81 to 226 s each on 8 vCPUs (AMD EPYC, Intel Xeon).", "relaxation of the likeliest forms by B3LYP-D4 in C-PCM water, in PySCF, 4 runs (3 to 10 atoms): 17 to 246 s each on 4 vCPUs (AMD EPYC).", "vibrations by B3LYP-D4 in C-PCM water, in PySCF, 3 runs (2 to 10 atoms): 5 to 144 s each on 4 vCPUs (AMD EPYC).", "def2-TZVPD single points in PySCF, in four functionals in SMD water, and in ωB97M-V also in C-PCM and a vacuum, 9 runs (2 to 16 atoms): 5 to 306 s each on 4 vCPUs (AMD EPYC, Intel Xeon).", "vibrations by B3LYP-D4 in C-PCM water, in PySCF (16 atoms): 192 s on 16 vCPUs (Intel Xeon).", "a search of outer waters by a learned potential (OrbMol-v2, with a cheap continuum), 6 runs (46 to 52 atoms): 715 to 951 s each on 32 vCPUs (AMD EPYC).", "relaxation with outer waters by B3LYP-D4 in C-PCM water, in PySCF, 9 runs (46 to 52 atoms): 435 to 830 s each on 16 vCPUs (AMD EPYC, Intel Xeon).", "vibrations with outer waters by B3LYP-D4 in C-PCM water, in PySCF, 9 runs (46 to 52 atoms): 1,267 to 3,571 s each on 32 vCPUs (AMD EPYC, Intel Xeon).", "def2-TZVPD single points in PySCF, in three functionals in SMD water, 6 runs (46 to 52 atoms): 718 to 1,207 s each on 16 vCPUs (AMD EPYC, Intel Xeon).", "a search by a learned potential (OrbMol-v2, with a cheap continuum and a closed-shell stand-in for the centre), with single points by B3LYP-D4 in C-PCM water in PySCF (7 atoms): 51 s on 8 vCPUs (Intel Xeon).", "a search by a learned potential (OrbMol-v2, with a cheap continuum and a closed-shell stand-in for the centre), with single points and forces by B3LYP-D4 in C-PCM water in PySCF (10 atoms): 102 s on 8 vCPUs (AMD EPYC).", "a search of outer waters by a learned potential (OrbMol-v2, with a cheap continuum), with a closed-shell stand-in for the centre, 3 runs (46 atoms): 805 to 1,054 s each on 32 vCPUs (AMD EPYC, Intel Xeon).", "relaxation by B3LYP-D4 in C-PCM water, in PySCF (2 atoms): 17 s on 4 vCPUs (AMD EPYC)."]}